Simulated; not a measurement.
{"formula": "RbTaO3", "space_group": "C2/m", "property": "elastic stiffness", "method": {"name": "r²SCAN, from the stresses under strains of about 1% with the atoms relaxed, at 0 K", "program": "dft", "known_error": "In our tests of r²SCAN on semiconductors and insulators without moments, the bulk modulus was typically 6% from the measured one (167 crystals), and the shear modulus 4%, mostly too high (57)."}, "notes": ["The constants are the independent ones, in Voigt's notation, with x along a and y in the plane of a and b.", "The first three moduli are a polycrystal's, as Hill's means of Reuss's and Voigt's bounds, and they give the sound speeds and the Debye temperature. The hydrostatic bulk modulus is a single crystal's, in the limit of zero pressure. The minimum conductivity is Cahill's estimate of what vibrations alone would carry in the same solid fully disordered, at high temperature, and isn't the crystal's.", "An elastically stable crystal can still have unstable vibrations.", "The values leave out spin–orbit coupling.", "The remaining notes are on the crystal's structure and ground state.", "In a wide-gap oxide of Ti, V, Nb, Ta, Mo or W, the gap in r²SCAN is typically 0 to 15% below the measured edge of absorption, by our tests."], "structure": {"cell": {"a": 9.614, "b": 8.52, "c": 8.169, "beta": 95.06}, "sites": [["Rb", "4g", 0, 0.234, 0], ["Rb", "4i", 0.3382, 0, 0.2608], ["Ta", "4h", 0, 0.1894, 0.5], ["Ta", "4i", 0.2604, 0, 0.6959], ["O", "4i", 0.1227, 0, 0.448], ["O", "4i", 0.3315, 0, 0.909], ["O", "8j", 0.1135, 0.34, 0.3977], ["O", "8j", 0.1197, 0.1672, 0.7111]], "relaxed_in": "r²SCAN", "starting_structure": "a measured one from the Crystallography Open Database"}, "values": {"bulk_modulus_GPa": 76.4, "shear_modulus_GPa": 29.2, "young_modulus_GPa": 77.6, "poisson_ratio": 0.33, "elastically_stable": true, "elastic_constants_GPa": {"C11": 147, "C12": 63.8, "C13": 53.4, "C22": 170, "C23": 43.6, "C33": 95.1, "C44": 18.8, "C55": 27.0, "C66": 33.6, "C15": 2.0, "C25": -1.3, "C35": -17.0, "C46": 8.4}, "density_g_per_cm3": 6.27, "hydrostatic_bulk_modulus_GPa": 71.3, "bulk_modulus_bounds_GPa": [71.3, 81.5], "shear_modulus_bounds_GPa": [25.7, 32.6], "universal_anisotropy_index": 1.5, "bulk_over_shear_modulus": 2.62, "young_moduli_along_x_y_z_GPa": [103, 136, 61.5], "linear_compressibilities_along_x_y_z_per_TPa": [2.25, 2.78, 8.98], "longitudinal_sound_speed_km_per_s": 4.29, "transverse_sound_speed_km_per_s": 2.16, "mean_sound_speed_km_per_s": 2.42, "debye_temperature_K": 282, "minimum_lattice_thermal_conductivity_W_per_m_K": 0.73}, "ground_state": {"method": "r²SCAN", "program": "dft", "energy_above_hull_meV_per_atom": 0, "magnetic_order": "none"}, "run_times": {"this_property": ["r²SCAN relaxation in a fixed cell for the elastic constants, 9 runs (20 atoms, 60 k-points): from 29 s to 93 s (both of those: 6 steps) on 4 vCPUs, summing to 8.6 min."]}}